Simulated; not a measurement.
{"formula": "Sr", "space_group": "R-3m", "property": "magnetic ground state among collinear orders", "method": {"name": "r²SCAN", "program": "dft", "known_error": "On metals with no moment on V to Ni or in an f shell in our tests, it told rightly whether a magnet has a net moment or is an antiferromagnet in 4 of 7, gave moments to 7 of 18 that have no magnetic order, and made weak magnets' moments several times too large. Its competing phases and elements may have used any of our builds. Put on one zero, their energies agreed within 0.13 meV per atom in nine of ten, but about one magnetic run in fifty ended in another state."}, "notes": ["The moments are spins alone, and a site's is that within a sphere whose radius is about 0.4 of its atom's shortest bond.", "A label such as Sr1 counts that element's sites, in the structure's order."], "caution": "Some of these results are doubtful; see the notes after them.", "structure": {"cell": {"a": 4.308, "c": 31.695}, "sites": [["Sr", "3a", 0, 0, 0], ["Sr", "6c", 0, 0, 0.2217]], "relaxed_in": "r²SCAN", "starting_structure": "a calculated one from the Alexandria database"}, "values": {"magnetic_order": "ferromagnetic", "kind_of_order_is_decided_in_this_method": false, "net_moment_μB_per_formula_unit": 0.08, "magnetisation_T": 0.016, "site_moments_μB": {"Sr1": 0.04}, "spin_polarisation_at_fermi_level_percent": -34, "list_of_orders": [{"order": "parallel spins", "energy_meV_per_magnetic_atom": 0}, {"order": "no moments", "energy_meV_per_magnetic_atom": 34}]}, "ground_state": {"method": "r²SCAN", "program": "dft", "energy_above_hull_meV_per_atom": 0}, "notes_on_the_results": {"notes": ["By their coarse meshes of k-points, the list's energies can be several meV off.", "The polarisation is averaged over about 0.1 eV, and is negative since it favours the minority spin.", "The magnetic order is undecided, since no order with opposed spins was tried. The values are for parallel spins. DFT often gives a metal weak moments that the real one lacks, so this one's may not be real.", "This is the lowest state found from two collinear starts. The list's distances and energies, per Sr, are from rougher runs with fewer k-points, on the structure relaxed from parallel spins. With the two compared states relaxed and with the full k-points, the best other state lies 31 meV per Sr higher."]}}